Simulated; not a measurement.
{"formula": "Ba2Zn4InGe3", "space_group": "P-4m2", "property": "optical response and colour of a metal", "method": {"name": "r²SCAN", "program": "dft", "known_error": "In our tests on 21 metals, its reflectance near 633 nm missed the measured one by 4 percentage points in the median, but by 19 to 28 in copper, TiN and AuAl₂, and in an earlier test by 38 in VN."}, "notes": ["The spectrum is that of independent particles, without local fields or spin–orbit coupling. The free electrons' damping isn't calculated, but taken as 0.1 eV. The transitions between bands are smeared by 0.1 eV, and their lifetimes, which would smooth peaks and dips, are left out.", "A reflectance is a flat surface's at normal incidence, and the colour is that of its mirror reflection in daylight. They and ε are means over polarisations. The film is free-standing and has that mean ε, and the sunlight is AM1.5G. The sphere is far smaller than the wavelength, and a value for a range is a mean over photon energy.", "The lowest plasmon is taken as the first energy at which ε₁ rises through zero with an ε₂ under 2, or under 5 if that zero is sharp. The strongest peak of energy loss can lie far higher. Over 8 eV ε₁ often grazes zero, so the plasmon can be many eV wide, and another zero could have counted. Its energy hasn't been tested against measurement."], "structure": {"cell": {"a": 4.519, "c": 10.968}, "sites": [["Ba", "2g", 0, 0.5, 0.2377], ["Zn", "1a", 0, 0, 0], ["Zn", "1b", 0.5, 0.5, 0], ["Zn", "2g", 0, 0.5, 0.6409], ["In", "1c", 0.5, 0.5, 0.5], ["Ge", "1d", 0, 0, 0.5], ["Ge", "2g", 0, 0.5, 0.8746]], "relaxed_in": "r²SCAN", "starting_structure": "a calculated one from the Alexandria database"}, "values": {"unscreened_plasma_energy_of_free_electrons_eV": 4.09, "least_unscreened_plasma_energy_over_polarisations_eV": 1.39, "polarisation_of_plasmon_and_onset": "across c", "lowest_plasmon_eV": 11.79, "interband_onset_eV": null, "reflectance_percent": {"450 nm": 54, "550 nm": 49, "633 nm": 48, "650 nm": 48}, "permittivity_at_633_nm": {"ε1": 6.5, "ε2": 19}, "interband_ε2": {"0.5 eV": 36, "0.75 eV": 25, "1 eV": 19, "1.25 eV": 14, "1.5 eV": 15, "2 eV": 19, "3 eV": 20, "5 eV": 6.0}, "colour_CIELAB": {"L*": 76, "a*": 1, "b*": -5, "C*": 5}, "sunlight_absorbed_by_an_opaque_piece_percent": 45, "daylight_through_a_10_nm_film_percent": 23, "width_of_hyperbolic_range_eV": 0.0, "absorption_of_a_small_sphere_in_water_um2_per_um3": {"400 to 700 nm": 12, "700 to 1350 nm": 6.9}, "mean_interband_ε2_from_800_to_2500_nm": 20}, "ground_state": {"method": "r²SCAN", "program": "dft", "energy_above_hull_meV_per_atom": 11, "magnetic_order": "none"}, "notes_on_the_results": {"notes": ["The free electrons' plasma energy is 4.09 eV (4.9 across c and 1.4 along c). The plasmon is given for light polarised across c, where the crystal conducts best. That polarisation's ε₁ first rises through zero at 1.51 eV, but with an ε₂ of 12 that is too damped to count as a plasmon. The lowest zero that is sharp, or has little loss, is the plasmon at 11.79 eV.", "Up to 8 eV, the mean ε₂ of the transitions between bands has a local peak of 21 at 2.6 eV. For light polarised across c, the ε₂ of the transitions between bands is already over 1 at 0.3 eV, the lowest energy that is looked at, so no onset is given. A clear window, in which it stays under 1 just above the plasmon, is looked for only where the plasmon lies under 5 eV.", "At 633 nm, depending on the polarisation, it reflects 45% across c and 53% along c, a contrast of 8 points.", "The absorption of a small sphere of it in water has no strong, clear peak between 0.5 and 5 eV, but rises to 83 μm² per μm³ by 5 eV. The sphere's plasmon needs ε₁ near −3.5 and a small ε₂.", "From 0.3 eV, the lowest energy that is looked at, to 1.50 eV, ε₁ is negative for one polarisation and positive for another, and that is the widest of several such stretches. But to count as hyperbolic it has to be larger in size than ε₂ in both, and no such range is 0.05 eV wide. Within that stretch it comes nearest at 1.16 eV, where ε is −14 + 14i across c and 17 + 17i along c."]}, "run_times": {"this_property": ["r²SCAN single point with independent-particle optics (10 atoms, 256 k-points, 128-point k-mesh for the optics, 136 bands, k·p interpolation between the k-points): 2.1 min on 4 vCPUs (AMD EPYC)."]}}